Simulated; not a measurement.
{"formula": "CoSn2", "space_group": "I4/mcm", "property": "magnetic ground state among collinear orders", "method": {"name": "r²SCAN", "program": "dft", "known_error": "On metals of V to Ni other than oxides and halides in our tests, it told rightly whether a magnet has a net moment or is an antiferromagnet in 82 of 96, made strong magnets' net moments 14% too large on average, and gave moments to 13 of 22 that have no magnetic order."}, "notes": ["The moments are spins alone, and a site's is that within a sphere whose radius is about 0.4 of its atom's shortest bond.", "The values with spin–orbit coupling rest on a further run, with no atom moved and the spins started along c. All the others leave it out.", "A real form can lie above another if it is made at high pressure or temperature. DFT can also misrank two forms, as r²SCAN puts rutile above anatase, and hcp Co above bcc.", "r²SCAN puts the magnetic metals Cr, Fe and Co too low in energy beside many of their compounds, so one that has been made can seem unstable, most of all where that element is among its competing phases. r²SCAN puts grey tin, the reference for Sn, about 0.1 eV per atom too far below white tin, the metal (against the real difference in Mehl et al., arXiv:2010.07168). So a metal's formation energy can be about 0.1 eV too high for each Sn atom, as our fit to measured intermetallics also finds, with a wide scatter. That changes its energy above the hull only where elemental Sn is a competing phase.", "r²SCAN can give a metal moments that are too large, or that the real one lacks, and can choose the wrong order."], "caution": "Some of these results are doubtful; see the notes after them.", "structure": {"cell": {"a": 6.32, "c": 5.452}, "sites": [["Co", "4a", 0, 0, 0.25], ["Sn", "8h", 0.1671, 0.6671, 0]], "relaxed_in": "r²SCAN", "starting_structure": "a measured one from the Crystallography Open Database"}, "values": {"magnetic_order": "antiferromagnetic", "kind_of_order_is_decided_in_this_method": true, "net_moment_μB_per_formula_unit": 0.0, "site_moments_μB": {"Co": [0.59, -0.59]}, "with_spin_orbit": {"sizes_of_spin_moments_μB": {"Co": 0.59}}, "without_it_on_the_same_k_points": {"sizes_of_spin_moments_μB": {"Co": 0.6}}, "list_of_orders": [{"order": "the ground state's order (spins opposed in none of the Co–Co pairs at 2.72 Å and all at 4.46 Å)", "energy_meV_per_magnetic_atom": -17.4}, {"order": "spins opposed in all of the Co–Co pairs at 2.72 Å and all at 4.46 Å", "energy_meV_per_magnetic_atom": -5.7}, {"order": "spins opposed in none of the Co–Co pairs at 2.72 Å and half at 4.46 Å (0.4 μB on Co)", "energy_meV_per_magnetic_atom": -3.7}, {"order": "spins opposed in all of the Co–Co pairs at 2.72 Å and half at 4.46 Å", "energy_meV_per_magnetic_atom": -2.8}, {"order": "no moments", "energy_meV_per_magnetic_atom": 0}]}, "ground_state": {"method": "r²SCAN", "program": "dft", "energy_above_hull_meV_per_atom": 112}, "notes_on_the_results": {"notes": ["By their coarse meshes of k-points, the list's energies can be several meV off.", "Another structure of this formula, one built by analogy with a form of IrSn₂, in space group Fm-3m, lies 55 meV per atom below the crystal.", "Spins are parallel out to 2.73 Å, and opposed in all of the Co–Co pairs at 4.47 Å and in all at 5.23 Å. The spins form alternating (100) layers, 3.2 Å apart.", "This is the lowest state found from eight collinear starts. The list's distances and energies, per Co, are from rougher runs with fewer k-points, on the structure relaxed from parallel spins. With the two compared states relaxed and with the full k-points, this state lies 18.4 meV per Co below the state without moments."]}}